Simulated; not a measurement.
{"material": "amorphous Si₀.₉Al₀.₁O₁.₉₅ on InAs", "family": "amorphous insulators on silicon, germanium and other cubic channels", "design": {"channel": "InAs", "host": "Si", "guest": "Al", "share": 0.1, "nitrogen": 0}, "what": "one periodic stack of amorphous Si₀.₉Al₀.₁O₁.₉₅ and InAs(001), with two interfaces", "formula": "Al6In48As40O127Si53", "method": "A stack is periodic, with two abrupt interfaces on InAs(001), and has no native oxide, interlayer, hydrogen or fixed charge. Both of the channel's faces end in In. The insulator has just enough extra anions to take the electrons of the faces' cut bonds. The insulator was melted and quenched between the faces by the learned potential PET-MAD, with every mass set to 25 u, under restraints that keep the channel whole, its back bonds free of anions, the anions apart and the film unpolarised. Then r²SCAN relaxed it for up to about eight steps at one k-point, with the channel's inner planes held, and lined up the two sides by the potentials at their atoms. The insulator's edges are medians over 6 cells of the glass alone, which PET-MAD quenched and r²SCAN relaxed. They are from PBE0 with 1/ε∞ of exact exchange, in one snapshot of PET-MAD's zero-point and 300 K vibrations. The channel's edges are HSE06's at r²SCAN's lattice, with the valence edge raised as spin–orbit coupling raises r²SCAN's. The code is our DFT code, but for the channel's lattice and spin–orbit shift and the glass's ε∞, which are VASP's.", "check_against_measurements": {"summary": "This method failed its check, against internal photoemission from one group on 12 channels and photoemission from seven groups on silicon. Between channels, a change in the insulator's conduction edge over the channel's valence edge was 0.68 eV off (root mean square), where 0.5 was allowed and predicting no change gives 0.70. A change of insulator was 0.69 eV off for electrons, against 0.64, and 0.87 for holes, against 0.92. Without silica, both were about twice as far off as predicting no change. Against internal photoemission, the conduction edges of insulators other than silica lay 0.5 eV too low on silicon, on average, and 0.5 eV too high on germanium. Barriers for holes were 0.7 eV too high on average, and Al₂O₃'s and HfO₂'s on silicon 0.9 to 2.3 eV too high. Nine of the alloy channels weren't compared, SiGe among them. The channel's gap, which the barrier for electrons subtracts, is unchecked, as are the density, the permittivity and the bonds.", "properties": {}}, "caveats": ["The potential feels no long-range field, and it sets where the ions near the interface end up, and so the interface's dipole. Melting eight pairs again in r²SCAN moved their mean barriers by up to 0.7 eV, and the standard errors leave that out.", "A stack has a gap if r²SCAN gives it over 0.3 eV at its one k-point. The others are averaged in, and the mean is unsound if they are the majority.", "By our own rule, a cell is partly crystallised if its cations' strongest Bragg peak is over half a perfect crystal's. Glassy ones have 0.15 to 0.4 of it, and some lie between.", "The hybrid's gaps of these glasses can miss those of real films by about 2 eV either way. Silica's is 9.9 eV against a measured 8.9 (Afanas'ev and Stesmans, 2000)."], "this_stack": {"electron_barrier_ev": 5.435, "hole_barrier_ev": 3.646, "r2scan_gap_at_one_k_point_ev": 1.119}, "mean_of_all_stacks": {"electron_barrier_ev": 5.261, "hole_barrier_ev": 3.821, "percent_with_a_gap": 100.0}, "partly_crystallised": false, "strongest_bragg_peak_of_the_cations": 0.185, "mean_atom_of_the_channel_faces": {"bonds_to_insulator_anions": 2.375, "bonds_to_insulator_cations": 0.312, "bonds_along_the_face": 0.0, "share_with_under_four_bonds": 0.0}, "largest_force_left_ev_angstrom": 0.078, "quench_ps": 13.8, "structure_from_learned_potential": {"lattice_angstrom": [[12.219, 0.0, 0.0], [0.0, 12.219, 0.0], [0.0, 0.0, 34.521]], "sites_fractional": [["In", 0.9887, 0.0173, 0.4395], ["In", 0.2479, 0.2249, 0.4396], ["In", 0.0223, 0.5197, 0.4305], ["In", 0.2298, 0.7688, 0.4429], ["In", 0.4835, 0.9679, 0.4588], ["In", 0.7892, 0.3038, 0.4497], ["In", 0.5428, 0.5414, 0.4505], ["In", 0.7636, 0.7575, 0.4264], ["As", 0.1378, 0.3705, 0.3961], ["As", 0.386, 0.1105, 0.3997], ["As", 0.1136, 0.8878, 0.3958], ["As", 0.3777, 0.6356, 0.4075], ["As", 0.6324, 0.3884, 0.4041], ["As", 0.8713, 0.1514, 0.3991], ["As", 0.6104, 0.8861, 0.399], ["As", 0.8815, 0.6229, 0.3868], ["In", 0.0038, 0.2544, 0.3524], ["In", 0.2546, 0.0058, 0.3535], ["In", 0.0067, 0.7573, 0.3501], ["In", 0.2609, 0.5076, 0.3556], ["In", 0.5025, 0.2497, 0.3571], ["In", 0.7488, 0.0076, 0.3565], ["In", 0.4969, 0.7527, 0.3555], ["In", 0.7448, 0.4936, 0.3515], ["As", 0.125, 0.125, 0.3097], ["As", 0.375, 0.375, 0.3097], ["As", 0.125, 0.625, 0.3097], ["As", 0.375, 0.875, 0.3097], ["As", 0.625, 0.125, 0.3097], ["As", 0.875, 0.375, 0.3097], ["As", 0.625, 0.625, 0.3097], ["As", 0.875, 0.875, 0.3097], ["In", 0.0, 0.0, 0.2655], ["In", 0.25, 0.25, 0.2655], ["In", 0.0, 0.5, 0.2655], ["In", 0.25, 0.75, 0.2655], ["In", 0.5, 0.0, 0.2655], ["In", 0.75, 0.25, 0.2655], ["In", 0.5, 0.5, 0.2655], ["In", 0.75, 0.75, 0.2655], ["As", 0.125, 0.375, 0.2212], ["As", 0.375, 0.125, 0.2212], ["As", 0.125, 0.875, 0.2212], ["As", 0.375, 0.625, 0.2212], ["As", 0.625, 0.375, 0.2212], ["As", 0.875, 0.125, 0.2212], ["As", 0.625, 0.875, 0.2212], ["As", 0.875, 0.625, 0.2212], ["In", 0.0, 0.25, 0.177], ["In", 0.25, 0.0, 0.177], ["In", 0.0, 0.75, 0.177], ["In", 0.25, 0.5, 0.177], ["In", 0.5, 0.25, 0.177], ["In", 0.75, 0.0, 0.177], ["In", 0.5, 0.75, 0.177], ["In", 0.75, 0.5, 0.177], ["As", 0.125, 0.125, 0.1327], ["As", 0.375, 0.375, 0.1327], ["As", 0.125, 0.625, 0.1327], ["As", 0.375, 0.875, 0.1327], ["As", 0.625, 0.125, 0.1327], ["As", 0.875, 0.375, 0.1327], ["As", 0.625, 0.625, 0.1327], ["As", 0.875, 0.875, 0.1327], ["In", 0.9903, 0.0073, 0.0911], ["In", 0.2428, 0.2606, 0.0902], ["In", 0.9945, 0.5149, 0.0865], ["In", 0.2481, 0.7475, 0.0895], ["In", 0.5081, 0.9949, 0.0892], ["In", 0.7498, 0.2498, 0.0929], ["In", 0.4894, 0.5108, 0.0906], ["In", 0.7447, 0.7587, 0.0877], ["As", 0.1336, 0.3958, 0.0441], ["As", 0.3815, 0.1361, 0.0516], ["As", 0.1049, 0.8688, 0.0505], ["As", 0.368, 0.6273, 0.0433], ["As", 0.6315, 0.3876, 0.0567], ["As", 0.8641, 0.1295, 0.0472], ["As", 0.6306, 0.886, 0.0399], ["As", 0.8754, 0.6513, 0.0396], ["In", 0.9972, 0.2614, 0.0134], ["In", 0.2485, 0.995, 0.0238], ["In", 0.9723, 0.8094, 0.9942], ["In", 0.2685, 0.494, 0.9933], ["In", 0.5075, 0.2704, 0.0137], ["In", 0.7394, 0.0386, 0.9943], ["In", 0.4957, 0.7526, 0.0023], ["In", 0.7422, 0.5093, 0.0088], ["Al", 0.7409, 0.6965, 0.5038], ["Si", 0.403, 0.9565, 0.8756], ["O", 0.3514, 0.8802, 0.9106], ["O", 0.2239, 0.2126, 0.9296], ["Si", 0.2597, 0.5597, 0.5739], ["O", 0.528, 0.984, 0.8863], ["O", 0.9163, 0.6258, 0.5957], ["O", 0.5689, 0.8449, 0.7243], ["Si", 0.5424, 0.1826, 0.6518], ["Si", 0.4632, 0.4912, 0.7975], ["O", 0.4389, 0.5078, 0.6764], ["O", 0.1303, 0.585, 0.5825], ["O", 0.0011, 0.1989, 0.688], ["O", 0.0971, 0.6579, 0.4621], ["O", 0.9775, 0.5547, 0.5268], ["O", 0.2996, 0.9766, 0.7636], ["O", 0.6179, 0.2939, 0.6431], ["O", 0.0296, 0.7832, 0.8634], ["O", 0.6799, 0.0159, 0.9407], ["Si", 0.2203, 0.0157, 0.4945], ["O", 0.4426, 0.3757, 0.82], ["O", 0.6712, 0.7787, 0.8325], ["O", 0.265, 0.3528, 0.7823], ["Si", 0.2121, 0.3704, 0.5185], ["Al", 0.9271, 0.5157, 0.6872], ["Al", 0.9939, 0.6849, 0.4958], ["O", 0.0618, 0.5508, 0.6879], ["O", 0.1187, 0.1085, 0.7461], ["O", 0.0142, 0.4934, 0.9525], ["Si", 0.8359, 0.3342, 0.7425], ["Si", 0.6248, 0.2531, 0.9373], ["O", 0.1474, 0.0892, 0.4631], ["O", 0.5398, 0.6332, 0.5691], ["O", 0.7167, 0.2451, 0.9048], ["Si", 0.8975, 0.433, 0.9493], ["O", 0.5921, 0.3812, 0.9413], ["O", 0.884, 0.1344, 0.9262], ["Si", 0.2077, 0.0137, 0.7316], ["Si", 0.9615, 0.8011, 0.9029], ["O", 0.1892, 0.1958, 0.6501], ["Si", 0.9631, 0.5325, 0.8471], ["O", 0.5639, 0.5535, 0.8166], ["Si", 0.7501, 0.8186, 0.7987], ["O", 0.1621, 0.6862, 0.7363], ["Si", 0.0452, 0.2129, 0.7318], ["O", 0.7816, 0.3421, 0.7848], ["Si", 0.8323, 0.5682, 0.6263], ["Si", 0.6428, 0.549, 0.5686], ["O", 0.1444, 0.1758, 0.8616], ["O", 0.625, 0.4233, 0.7041], ["Si", 0.0395, 0.2582, 0.5654], ["O", 0.6452, 0.946, 0.5735], ["O", 0.9267, 0.9898, 0.5018], ["O", 0.1012, 0.4115, 0.4948], ["O", 0.7088, 0.5589, 0.6099], ["O", 0.8291, 0.9152, 0.4464], ["O", 0.5701, 0.628, 0.72], ["O", 0.1626, 0.2973, 0.5542], ["O", 0.7215, 0.9301, 0.7726], ["O", 0.7691, 0.8629, 0.6952], ["O", 0.4661, 0.5584, 0.9271], ["O", 0.0621, 0.8117, 0.7856], ["O", 0.9384, 0.2433, 0.7601], ["O", 0.8904, 0.4442, 0.728], ["Si", 0.0808, 0.7926, 0.7391], ["O", 0.4694, 0.0497, 0.5558], ["Si", 0.3619, 0.5822, 0.6487], ["Si", 0.19, 0.2748, 0.8892], ["O", 0.1286, 0.9624, 0.5233], ["O", 0.3252, 0.0652, 0.8797], ["O", 0.5281, 0.7603, 0.9455], ["O", 0.2923, 0.917, 0.4738], ["O", 0.2175, 0.5275, 0.9388], ["O", 0.8392, 0.2181, 0.4976], ["O", 0.0722, 0.0454, 0.93], ["O", 0.4719, 0.9984, 0.9599], ["Si", 0.176, 0.5885, 0.7044], ["O", 0.4532, 0.2616, 0.5407], ["Si", 0.7979, 0.9429, 0.4916], ["O", 0.8967, 0.3446, 0.9155], ["Si", 0.5102, 0.7346, 0.737], ["O", 0.113, 0.3245, 0.7332], ["O", 0.4091, 0.1813, 0.6492], ["O", 0.0199, 0.1386, 0.5471], ["O", 0.4621, 0.8381, 0.5783], ["O", 0.7553, 0.8377, 0.514], ["Si", 0.2995, 0.1833, 0.6759], ["Si", 0.5582, 0.0415, 0.9269], ["Si", 0.3528, 0.6957, 0.7791], ["O", 0.4218, 0.4083, 0.9835], ["O", 0.7692, 0.273, 0.7084], ["O", 0.4704, 0.4615, 0.7518], ["Si", 0.4423, 0.71, 0.5849], ["O", 0.8758, 0.2196, 0.8528], ["O", 0.1067, 0.3646, 0.9039], ["O", 0.1231, 0.149, 0.9945], ["Si", 0.9281, 0.9662, 0.619], ["O", 0.9695, 0.7684, 0.7177], ["O", 0.3203, 0.1754, 0.8164], ["Si", 0.5471, 0.3499, 0.5258], ["Si", 0.5267, 0.9289, 0.5519], ["O", 0.571, 0.194, 0.6989], ["O", 0.4791, 0.1215, 0.4822], ["O", 0.8045, 0.5298, 0.9439], ["O", 0.5988, 0.4239, 0.5613], ["O", 0.2864, 0.3111, 0.4875], ["Si", 0.7873, 0.6106, 0.9042], ["O", 0.973, 0.4142, 0.8282], ["O", 0.9622, 0.9459, 0.574], ["O", 0.3466, 0.8566, 0.9928], ["Si", 0.5171, 0.4785, 0.9593], ["Si", 0.732, 0.1693, 0.5185], ["Si", 0.2885, 0.9126, 0.8039], ["Si", 0.3289, 0.3088, 0.8198], ["O", 0.0363, 0.7857, 0.9413], ["O", 0.9331, 0.8528, 0.6407], ["O", 0.0571, 0.5563, 0.8808], ["O", 0.7333, 0.7406, 0.7598], ["O", 0.914, 0.9262, 0.9008], ["O", 0.644, 0.2675, 0.5083], ["O", 0.4875, 0.738, 0.7863], ["O", 0.9053, 0.4291, 0.4708], ["Al", 0.8929, 0.3055, 0.8133], ["O", 0.1403, 0.9034, 0.7224], ["O", 0.7267, 0.5923, 0.5365], ["O", 0.7275, 0.1468, 0.5649], ["O", 0.0193, 0.2539, 0.6114], ["Si", 0.1065, 0.4918, 0.9177], ["O", 0.6492, 0.2123, 0.9823], ["Si", 0.6949, 0.0505, 0.5963], ["Si", 0.9767, 0.4273, 0.5105], ["O", 0.3269, 0.6716, 0.5645], ["O", 0.3968, 0.9169, 0.8315], ["Si", 0.2384, 0.3626, 0.7365], ["O", 0.5274, 0.1727, 0.9235], ["O", 0.6001, 0.087, 0.6272], ["Si", 0.012, 0.0097, 0.5382], ["O", 0.3091, 0.2817, 0.7083], ["O", 0.2566, 0.6309, 0.6705], ["O", 0.8066, 0.0223, 0.6195], ["Si", 0.3609, 0.9285, 0.9538], ["Si", 0.5246, 0.5049, 0.712], ["O", 0.8472, 0.6419, 0.6675], ["O", 0.8547, 0.7225, 0.9099], ["O", 0.0276, 0.7409, 0.5406], ["O", 0.9035, 0.9686, 0.9756], ["O", 0.2717, 0.7818, 0.7992], ["O", 0.869, 0.379, 0.9912], ["Al", 0.5615, 0.6916, 0.8295], ["O", 0.4836, 0.7096, 0.8712], ["O", 0.8654, 0.6911, 0.4766], ["O", 0.1968, 0.9865, 0.8268], ["Al", 0.8792, 0.7834, 0.6795], ["O", 0.3537, 0.5763, 0.7987], ["O", 0.3772, 0.7158, 0.7327], ["O", 0.5073, 0.4351, 0.4936], ["Si", 0.986, 0.7622, 0.8192], ["O", 0.2821, 0.3351, 0.8635], ["O", 0.5263, 0.8859, 0.508], ["O", 0.7158, 0.0475, 0.4979], ["O", 0.8428, 0.5436, 0.8692], ["O", 0.2702, 0.476, 0.538], ["Si", 0.5312, 0.6699, 0.9117], ["O", 0.4307, 0.6848, 0.6313], ["O", 0.5883, 0.5559, 0.9884], ["O", 0.974, 0.63, 0.8157], ["Si", 0.8459, 0.233, 0.8971], ["Si", 0.7016, 0.8523, 0.7336], ["O", 0.2944, 0.1013, 0.5191], ["O", 0.316, 0.5084, 0.6126], ["Si", 0.2432, 0.1003, 0.8446], ["Si", 0.058, 0.1736, 0.6461], ["O", 0.2599, 0.0191, 0.9619], ["O", 0.2815, 0.0662, 0.6977], ["O", 0.243, 0.4895, 0.7254], ["Si", 0.0159, 0.6313, 0.5661], ["O", 0.6585, 0.6288, 0.9033], ["O", 0.8793, 0.4565, 0.644], ["Si", 0.1661, 0.1126, 0.9521], ["O", 0.6504, 0.669, 0.4644], ["O", 0.0211, 0.0503, 0.6362], ["Si", 0.6513, 0.3004, 0.6895], ["Si", 0.4244, 0.138, 0.524], ["O", 0.9553, 0.3491, 0.5472], ["Si", 0.9421, 0.017, 0.9325], ["O", 0.8704, 0.8243, 0.8171]]}, "structure_after_r2scan": {"lattice_angstrom": [[12.219, 0.0, 0.0], [0.0, 12.219, 0.0], [0.0, 0.0, 34.521]], "sites_fractional": [["In", 0.9877, 0.0061, 0.4382], ["In", 0.247, 0.2128, 0.4385], ["In", 0.016, 0.5069, 0.4308], ["In", 0.2281, 0.7553, 0.4416], ["In", 0.4866, 0.9458, 0.4588], ["In", 0.7829, 0.2906, 0.4507], ["In", 0.5417, 0.5281, 0.45], ["In", 0.7645, 0.7442, 0.4254], ["As", 0.1363, 0.3628, 0.3963], ["As", 0.3902, 0.1021, 0.4], ["As", 0.1149, 0.8794, 0.3952], ["As", 0.377, 0.6253, 0.407], ["As", 0.6305, 0.3774, 0.4032], ["As", 0.87, 0.1438, 0.3988], ["As", 0.6108, 0.8751, 0.3987], ["As", 0.8825, 0.6129, 0.3854], ["In", 0.0005, 0.2509, 0.3525], ["In", 0.2537, 0.0043, 0.354], ["In", 0.0035, 0.7533, 0.3502], ["In", 0.2565, 0.5023, 0.3559], ["In", 0.4978, 0.2451, 0.3572], ["In", 0.7461, 0.0038, 0.3572], ["In", 0.4925, 0.7468, 0.3555], ["In", 0.7401, 0.4881, 0.3517], ["As", 0.125, 0.125, 0.3097], ["As", 0.375, 0.375, 0.3097], ["As", 0.125, 0.625, 0.3097], ["As", 0.375, 0.875, 0.3097], ["As", 0.625, 0.125, 0.3097], ["As", 0.875, 0.375, 0.3097], ["As", 0.625, 0.625, 0.3097], ["As", 0.875, 0.875, 0.3097], ["In", 0.0, 0.0, 0.2655], ["In", 0.25, 0.25, 0.2655], ["In", 0.0, 0.5, 0.2655], ["In", 0.25, 0.75, 0.2655], ["In", 0.5, 0.0, 0.2655], ["In", 0.75, 0.25, 0.2655], ["In", 0.5, 0.5, 0.2655], ["In", 0.75, 0.75, 0.2655], ["As", 0.125, 0.375, 0.2212], ["As", 0.375, 0.125, 0.2212], ["As", 0.125, 0.875, 0.2212], ["As", 0.375, 0.625, 0.2212], ["As", 0.625, 0.375, 0.2212], ["As", 0.875, 0.125, 0.2212], ["As", 0.625, 0.875, 0.2212], ["As", 0.875, 0.625, 0.2212], ["In", 0.0, 0.25, 0.177], ["In", 0.25, 0.0, 0.177], ["In", 0.0, 0.75, 0.177], ["In", 0.25, 0.5, 0.177], ["In", 0.5, 0.25, 0.177], ["In", 0.75, 0.0, 0.177], ["In", 0.5, 0.75, 0.177], ["In", 0.75, 0.5, 0.177], ["As", 0.125, 0.125, 0.1327], ["As", 0.375, 0.375, 0.1327], ["As", 0.125, 0.625, 0.1327], ["As", 0.375, 0.875, 0.1327], ["As", 0.625, 0.125, 0.1327], ["As", 0.875, 0.375, 0.1327], ["As", 0.625, 0.625, 0.1327], ["As", 0.875, 0.875, 0.1327], ["In", 0.9949, 0.0019, 0.0896], ["In", 0.2459, 0.2569, 0.0892], ["In", 0.9989, 0.5093, 0.0856], ["In", 0.2535, 0.7409, 0.0882], ["In", 0.5109, 0.9921, 0.0886], ["In", 0.755, 0.2441, 0.0919], ["In", 0.4943, 0.5049, 0.0894], ["In", 0.748, 0.755, 0.0867], ["As", 0.1365, 0.3892, 0.0417], ["As", 0.3828, 0.13, 0.0494], ["As", 0.1068, 0.8594, 0.0483], ["As", 0.3716, 0.6182, 0.0406], ["As", 0.6334, 0.3779, 0.0545], ["As", 0.8646, 0.1198, 0.045], ["As", 0.6317, 0.8802, 0.0382], ["As", 0.8782, 0.6438, 0.0381], ["In", 0.0, 0.2512, 0.012], ["In", 0.2553, 0.9821, 0.0223], ["In", 0.9767, 0.7978, 0.9907], ["In", 0.2722, 0.4844, 0.9893], ["In", 0.511, 0.2597, 0.0104], ["In", 0.7419, 0.0265, 0.9905], ["In", 0.5005, 0.7443, 0.9994], ["In", 0.7482, 0.4974, 0.0067], ["Al", 0.7429, 0.676, 0.5019], ["Si", 0.4039, 0.9369, 0.8729], ["O", 0.3518, 0.864, 0.9088], ["O", 0.2273, 0.1966, 0.9266], ["Si", 0.2573, 0.5423, 0.5726], ["O", 0.5298, 0.9643, 0.8824], ["O", 0.9121, 0.6057, 0.5934], ["O", 0.5587, 0.8185, 0.721], ["Si", 0.5418, 0.1583, 0.6511], ["Si", 0.4648, 0.4629, 0.7957], ["O", 0.4356, 0.4778, 0.6738], ["O", 0.1291, 0.5676, 0.5827], ["O", 0.9995, 0.174, 0.6864], ["O", 0.096, 0.6457, 0.4605], ["O", 0.9813, 0.5366, 0.5258], ["O", 0.2902, 0.9427, 0.7618], ["O", 0.6165, 0.2694, 0.6419], ["O", 0.0269, 0.7703, 0.859], ["O", 0.6838, 1.0, 0.9364], ["Si", 0.2222, 0.0005, 0.492], ["O", 0.4467, 0.3434, 0.8155], ["O", 0.6777, 0.7483, 0.8284], ["O", 0.2639, 0.3321, 0.7798], ["Si", 0.2087, 0.3558, 0.5166], ["Al", 0.9247, 0.4937, 0.6846], ["Al", 0.995, 0.6683, 0.4957], ["O", 0.0595, 0.5279, 0.6829], ["O", 0.1161, 0.0847, 0.7447], ["O", 0.0202, 0.4779, 0.9487], ["Si", 0.8352, 0.3127, 0.7408], ["Si", 0.6262, 0.237, 0.9334], ["O", 0.149, 0.0736, 0.4605], ["O", 0.5377, 0.6125, 0.565], ["O", 0.7209, 0.2308, 0.9019], ["Si", 0.9016, 0.4211, 0.9463], ["O", 0.592, 0.3644, 0.9377], ["O", 0.8891, 0.1225, 0.9247], ["Si", 0.2037, 0.9893, 0.7299], ["Si", 0.9608, 0.7893, 0.899], ["O", 0.1899, 0.1715, 0.6489], ["Si", 0.9667, 0.517, 0.8433], ["O", 0.566, 0.5255, 0.8144], ["Si", 0.7495, 0.7932, 0.7935], ["O", 0.154, 0.6674, 0.7308], ["Si", 0.0435, 0.1893, 0.7303], ["O", 0.7811, 0.3224, 0.783], ["Si", 0.8288, 0.5486, 0.6245], ["Si", 0.6416, 0.5293, 0.5661], ["O", 0.1449, 0.156, 0.8591], ["O", 0.6231, 0.4, 0.702], ["Si", 0.0408, 0.2398, 0.5645], ["O", 0.6468, 0.9256, 0.5715], ["O", 0.9294, 0.9715, 0.5003], ["O", 0.0962, 0.3898, 0.4922], ["O", 0.7059, 0.5425, 0.6073], ["O", 0.8324, 0.9, 0.4445], ["O", 0.5631, 0.6044, 0.716], ["O", 0.1624, 0.2825, 0.5527], ["O", 0.7132, 0.9042, 0.7684], ["O", 0.7574, 0.84, 0.6906], ["O", 0.4685, 0.544, 0.9248], ["O", 0.0673, 0.7958, 0.7818], ["O", 0.9378, 0.2231, 0.7583], ["O", 0.8883, 0.4222, 0.7251], ["Si", 0.0762, 0.7747, 0.7349], ["O", 0.4671, 0.0261, 0.5543], ["Si", 0.3612, 0.5551, 0.6464], ["Si", 0.1927, 0.2559, 0.886], ["O", 0.1312, 0.9453, 0.5205], ["O", 0.3277, 0.0467, 0.8763], ["O", 0.5357, 0.7452, 0.9424], ["O", 0.295, 0.9029, 0.4709], ["O", 0.2228, 0.5126, 0.9341], ["O", 0.8415, 0.1961, 0.4958], ["O", 0.0766, 0.0289, 0.928], ["O", 0.4753, 0.9843, 0.9559], ["Si", 0.1722, 0.5666, 0.7008], ["O", 0.4581, 0.2401, 0.5383], ["Si", 0.8014, 0.9246, 0.49], ["O", 0.8999, 0.3324, 0.9125], ["Si", 0.5029, 0.7079, 0.7352], ["O", 0.1125, 0.3, 0.7301], ["O", 0.4088, 0.1563, 0.6481], ["O", 0.0241, 0.121, 0.5447], ["O", 0.4639, 0.8159, 0.5784], ["O", 0.7589, 0.8176, 0.5113], ["Si", 0.2997, 0.1604, 0.6753], ["Si", 0.5621, 0.0244, 0.9225], ["Si", 0.3538, 0.6678, 0.7805], ["O", 0.4245, 0.3958, 0.9807], ["O", 0.7687, 0.2502, 0.7068], ["O", 0.4673, 0.4382, 0.7495], ["Si", 0.4424, 0.6876, 0.5838], ["O", 0.8807, 0.2025, 0.8509], ["O", 0.111, 0.3489, 0.8994], ["O", 0.1232, 0.1396, 0.9917], ["Si", 0.9289, 0.9456, 0.6171], ["O", 0.9604, 0.7537, 0.7161], ["O", 0.3148, 0.1498, 0.8117], ["Si", 0.5494, 0.3303, 0.5234], ["Si", 0.5267, 0.9061, 0.5515], ["O", 0.5714, 0.1695, 0.6979], ["O", 0.4883, 0.0994, 0.4814], ["O", 0.8113, 0.5198, 0.9405], ["O", 0.6, 0.4036, 0.5589], ["O", 0.2865, 0.2998, 0.4859], ["Si", 0.7907, 0.5969, 0.9005], ["O", 0.9739, 0.3987, 0.8241], ["O", 0.9649, 0.9267, 0.5721], ["O", 0.3506, 0.8453, 0.9903], ["Si", 0.521, 0.4634, 0.9565], ["Si", 0.733, 0.1491, 0.5167], ["Si", 0.2824, 0.8844, 0.8034], ["Si", 0.3297, 0.2823, 0.816], ["O", 0.0359, 0.7708, 0.9372], ["O", 0.9283, 0.8309, 0.6381], ["O", 0.0612, 0.5404, 0.8767], ["O", 0.7284, 0.7158, 0.7545], ["O", 0.9169, 0.9157, 0.8974], ["O", 0.6484, 0.2508, 0.5048], ["O", 0.4884, 0.7102, 0.7848], ["O", 0.8996, 0.4144, 0.4709], ["Al", 0.8932, 0.2885, 0.8116], ["O", 0.1341, 0.8839, 0.7163], ["O", 0.7249, 0.5689, 0.533], ["O", 0.7221, 0.1274, 0.5628], ["O", 0.0208, 0.2322, 0.6103], ["Si", 0.1111, 0.4758, 0.9135], ["O", 0.6488, 0.1959, 0.9786], ["Si", 0.6946, 0.0305, 0.5948], ["Si", 0.9743, 0.409, 0.51], ["O", 0.3254, 0.6539, 0.5635], ["O", 0.3939, 0.8938, 0.8292], ["Si", 0.2363, 0.3415, 0.7342], ["O", 0.532, 0.1553, 0.9179], ["O", 0.5997, 0.0638, 0.6258], ["Si", 0.0153, 0.9917, 0.5368], ["O", 0.3094, 0.2622, 0.706], ["O", 0.2556, 0.6063, 0.6671], ["O", 0.809, 0.0049, 0.6164], ["Si", 0.3624, 0.9169, 0.9513], ["Si", 0.5209, 0.4797, 0.7096], ["O", 0.8448, 0.6213, 0.6654], ["O", 0.8524, 0.7124, 0.905], ["O", 0.0279, 0.7233, 0.5404], ["O", 0.9054, 0.9548, 0.9725], ["O", 0.2707, 0.7519, 0.8004], ["O", 0.872, 0.369, 0.9882], ["Al", 0.5663, 0.6636, 0.8275], ["O", 0.4866, 0.6904, 0.8682], ["O", 0.8679, 0.6698, 0.475], ["O", 0.1936, 0.9622, 0.826], ["Al", 0.8723, 0.7637, 0.6773], ["O", 0.3556, 0.5474, 0.7989], ["O", 0.37, 0.6867, 0.7334], ["O", 0.5088, 0.4133, 0.4906], ["Si", 0.9881, 0.7455, 0.8147], ["O", 0.2864, 0.3114, 0.8597], ["O", 0.526, 0.8611, 0.5077], ["O", 0.7174, 0.0275, 0.4957], ["O", 0.8468, 0.5307, 0.8653], ["O", 0.2624, 0.4656, 0.5345], ["Si", 0.5354, 0.6535, 0.9089], ["O", 0.4338, 0.6561, 0.6295], ["O", 0.5953, 0.5394, 0.9846], ["O", 0.9793, 0.6132, 0.8113], ["Si", 0.8502, 0.2192, 0.8951], ["Si", 0.6917, 0.8275, 0.7295], ["O", 0.2983, 0.0866, 0.5151], ["O", 0.3163, 0.4842, 0.6093], ["Si", 0.2416, 0.0778, 0.8421], ["Si", 0.0588, 0.1507, 0.645], ["O", 0.2635, 0.0081, 0.9603], ["O", 0.2821, 0.0447, 0.6977], ["O", 0.2378, 0.4685, 0.7229], ["Si", 0.0156, 0.6136, 0.5659], ["O", 0.6609, 0.6098, 0.8988], ["O", 0.8749, 0.436, 0.6413], ["Si", 0.168, 0.0995, 0.9502], ["O", 0.6518, 0.6537, 0.462], ["O", 0.0232, 0.0277, 0.634], ["Si", 0.6503, 0.2768, 0.6883], ["Si", 0.4287, 0.1166, 0.5225], ["O", 0.9546, 0.3296, 0.5463], ["Si", 0.946, 0.0039, 0.93], ["O", 0.8723, 0.8048, 0.8089]]}, "definitions": "The barrier for holes is the channel's valence edge less the insulator's, and that for electrons is the insulator's conduction edge less the channel's. By our own rule, the glass's valence edge passes over one filled level for every 20 anions, which in oxides usually puts it 0.2 to 0.7 eV under the highest, and with nitrogen can put it further. Its conduction edge passes over up to as many empty levels that are spread over fewer than ten atoms.", "run_times": ["r²SCAN and HSE06 on the channel's crystal in our DFT code (8 atoms): 52 s on 16 vCPUs (AMD EPYC).", "melt, quench and vibrations of the glass with PET-MAD, 6 runs (118 atoms): 2,426 to 2,746 s each on 4 vCPUs (AMD EPYC).", "r²SCAN relaxation of the glass in our DFT code, 6 runs (118 atoms): 82 to 181 s each on 16 vCPUs (AMD EPYC, Intel Xeon).", "levels of the glass in our DFT code, once with HSE06 and twice with dielectric-dependent PBE0, 6 runs (118 atoms): 219 to 574 s each on 16 vCPUs (AMD EPYC, Intel Xeon).", "melt and quench of the insulator on the channel with PET-MAD, 10 runs (274 atoms): 882 to 1,905 s each on 16 vCPUs (AMD EPYC, Intel Xeon).", "r²SCAN relaxation of the stack in our DFT code, 10 runs (274 atoms): 274 to 834 s each on 16 vCPUs (AMD EPYC, Intel Xeon)."]}